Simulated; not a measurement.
{"formula": "C22H40N10O8", "space_group": "P-1", "property": "Bader charges", "method": {"name": "r²SCAN+rVV10, with Bader's analysis of the density", "program": "our DFT code", "known_error": "In our tests on over 100 crystals, our DFT code's and VASP's mean charges of an element differed by 0.01 e in the median, and by about 0.3 e at most, in perchlorates, where our DFT code's match a calculation with all the electrons."}, "notes": ["Sites are numbered by element in the order of the structure's list, and are given only where an element's atoms differ by 0.05 e or more.", "A Bader charge is not an oxidation state: in a salt it's usually smaller, and in an alloy it also counts how the atoms share the space.", "Our own script averages the atoms' charges, and gives any maximum of the density on a bond between two like atoms of a non-metal or metalloid to those atoms.", "The remaining notes are on the crystal's structure and ground state.", "In a crystal of molecules, the gap in r²SCAN+rVV10 was typically 35 to 45% narrower than by G₀W₀ in our tests."], "structure": {"cell": {"a": 6.992, "b": 10.692, "c": 10.909, "alpha": 62.63, "beta": 90.14, "gamma": 71.9}, "sites": [["C", "2i", -0.0074, 0.2427, 0.2956], ["C", "2i", 0.0208, 0.6903, 0.8494], ["C", "2i", 0.0579, 0.4321, 0.6994], ["C", "2i", 0.0556, 0.522, 0.5427], ["C", "2i", 0.1545, 0.2637, 0.7571], ["C", "2i", 0.1474, 0.27, 0.0913], ["C", "2i", 0.1771, 0.1366, 0.3815], ["C", "2i", 0.332, 0.1624, 0.1775], ["C", "2i", 0.3461, 0.0961, 0.3229], ["C", "2i", 0.4207, 0.8035, 0.985], ["C", "2i", 0.4671, 0.5617, 0.1659], ["H", "2i", 0.0178, 0.3584, 0.4903], ["H", "2i", 0.0463, 0.862, 0.2876], ["H", "2i", 0.0821, 0.9784, 0.324], ["H", "2i", 0.0968, 0.5426, 0.2773], ["H", "2i", 0.1389, 0.7278, 0.6577], ["H", "2i", 0.1446, 0.4642, 0.7564], ["H", "2i", 0.1637, 0.6072, 0.9173], ["H", "2i", 0.135, 0.3203, -0.0212], ["H", "2i", 0.212, 0.5065, 0.5219], ["H", "2i", 0.1861, 0.0849, 0.4943], ["H", "2i", 0.1806, 0.823, 0.0895], ["H", "2i", 0.1987, 0.9917, 0.962], ["H", "2i", 0.3462, 0.7631, 0.4534], ["H", "2i", 0.4194, 1.0039, 0.8246], ["H", "2i", 0.4287, 0.2709, 0.5682], ["H", "2i", 0.4581, 0.3529, 0.2877], ["H", "2i", 0.4671, 0.5034, 0.3694], ["H", "2i", 0.463, 0.405, 0.1087], ["H", "2i", 0.4891, 0.0111, 0.3888], ["H", "2i", 0.4981, 0.325, 0.7335], ["O", "2i", 0.0565, 0.1819, 0.8297], ["O", "2i", 0.0959, 0.874, 0.364], ["O", "2i", 0.3288, 0.2106, 0.7318], ["O", "2i", 0.4871, 0.702, 0.5043], ["N", "2i", 0.2665, 0.8778, 0.0255], ["N", "2i", 0.4573, 0.4303, 0.1886], ["N", "2i", 0.4555, 0.5912, 0.2729], ["N", "2i", 0.4958, 0.889, 0.8761], ["N", "2i", 0.4945, 0.6543, 0.0385]], "relaxed_in": "r²SCAN+rVV10", "starting_structure": "a measured one from the Crystallography Open Database"}, "values": {"mean_charges_e": {"C": 0.49, "H": 0.32, "O": -1.27, "N": -1.34}, "charges_of_unlike_sites_e": {"C1": -0.05, "C2": -0.04, "C3": -0.01, "C4": 0.03, "C5": 1.69, "C6": -0.01, "C7": -0.06, "C8": 0.38, "C9": -0.04, "C10": 1.75, "C11": 1.76, "H1": 0.02, "H2": 0.63, "H3": 0.59, "H4": 0.03, "H5": 0.06, "H6": 0.03, "H7": 0.06, "H8": 0.07, "H9": 0.0, "H10": 0.07, "H11": 0.5, "H12": 0.51, "H13": 0.63, "H14": 0.51, "H15": 0.62, "H16": 0.49, "H17": 0.49, "H18": 0.5, "H19": 0.06, "H20": 0.49, "O1": -1.3, "O2": -1.22, "O3": -1.29, "O4": -1.27}, "mean_basin_volumes_Å3": {"C": 8.9, "H": 4.2, "O": 18.3, "N": 15.7}}, "ground_state": {"method": "r²SCAN+rVV10", "program": "our DFT code", "energy_above_hull_meV_per_atom": 104, "magnetic_order": "none"}, "notes_on_the_results": {"notes": ["The remaining notes are on the crystal's structure and ground state.", "Its volume ends 5% smaller than in the measured structure from which it began. The calculation leaves out thermal and zero-point expansion."]}, "run_times": {"this_property": ["Our DFT code, r²SCAN+rVV10 single point with Bader charges (80 atoms, 72 k-points): 71 s on 16 vCPUs (Intel Xeon)."]}}